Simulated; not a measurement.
{"formula": "MnPd6Cu2", "space_group": "C2/m", "property": "magnetic ground state among collinear orders", "method": {"name": "r²SCAN", "program": "dft", "known_error": "On metals of V to Ni other than oxides and halides in our tests, it told rightly whether a magnet has a net moment or is an antiferromagnet in 82 of 96, made strong magnets' net moments 14% too large on average, and gave moments to 13 of 22 that have no magnetic order. Its competing phases and elements may have used any of our builds. Put on one zero, their energies agreed within 0.13 meV per atom in nine of ten, but about one magnetic run in fifty ended in another state."}, "notes": ["The moments are spins alone, and a site's is that within a sphere whose radius is about 0.4 of its atom's shortest bond.", "A label such as Pd1 counts that element's sites, in the structure's order.", "Moments that are too large can reverse the polarisation's sign, as they do in iron.", "In our tests r²SCAN made most magnetic metals' net moments too large, a few by over half. A weak moment can be several times too large, and even a large one may not be real."], "caution": "Some of these results are doubtful; see the notes after them.", "values": {"magnetic_order": "ferromagnetic", "kind_of_order_is_decided_in_this_method": true, "net_moment_μB_per_formula_unit": 5.24, "magnetisation_T": 0.48, "site_moments_μB": {"Mn": 4.09, "Pd1": 0.17, "Pd2": 0.15, "Pd3": 0.19, "Cu": 0.03}, "spin_polarisation_at_fermi_level_percent": -11, "list_of_orders": [{"order": "parallel spins", "energy_meV_per_magnetic_atom": 0}, {"order": "spins opposed in none of the Mn–Mn pairs at 3.90 Å, all at 4.65 Å and all at 8.07 Å", "energy_meV_per_magnetic_atom": 8.0}, {"order": "spins opposed in none of the Mn–Mn pairs at 3.90 Å, all at 4.65 Å and none at 8.07 Å", "energy_meV_per_magnetic_atom": 8.1}, {"order": "spins opposed in none of the Mn–Mn pairs at 3.90 Å, all at 4.65 Å and half at 8.07 Å", "energy_meV_per_magnetic_atom": 8.5}, {"order": "spins opposed in all of the Mn–Mn pairs at 3.90 Å, half at 4.65 Å and none at 8.07 Å", "energy_meV_per_magnetic_atom": 15.2}]}, "structure": {"cell": {"a": 8.432, "b": 3.9, "c": 8.071, "beta": 105.78}, "sites": [["Mn", "2a", 0, 0, 0], ["Pd", "4i", 0.0018, 0, 0.325], ["Pd", "4i", 0.3329, 0, 0.4439], ["Pd", "4i", 0.3362, 0, 0.1069], ["Cu", "4i", 0.3277, 0, 0.7742]], "relaxed_in": "r²SCAN", "starting_structure": "a calculated one from the Alexandria database"}, "ground_state": {"method": "r²SCAN", "program": "dft", "energy_above_hull_meV_per_atom": 24}, "notes_on_the_results": {"notes": ["By their coarse meshes of k-points, the list's energies can be several meV off.", "The polarisation is averaged over about 0.1 eV, and is negative since it favours the minority spin.", "This is the lowest state found from seven collinear starts. The list's distances and energies, per Mn, are from rougher runs with fewer k-points, on the structure relaxed from parallel spins. With the two compared states relaxed and with the full k-points, the best other state lies 6.0 meV per Mn higher. The list leaves out further states, from +14.2 up.", "By our own fit to the orders' energies, the couplings compete. So a non-collinear order, which this search leaves out, may be lower."]}}